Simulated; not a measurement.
{"material": "amorphous SiO₂/largely crystalline HfO₂ with an oxide layer of 75% Bi and 25% La", "family": "dipole layers between amorphous silica and largely crystalline hafnia", "design": {"dopant": "La", "codopant": "Bi", "share": 75}, "added_cations_1e14_per_cm2": {"Bi": 5.44, "La": 1.81}, "method": "Learned potentials made this structure. NEP89 quenched the two films, and PET-MAD relaxed them, and then, with every mass set to 25 u, melted the middle of the stack at 5000 K, held it at 3200 K for 4.5 ps, cooled it to 1400 K in 9 ps and then to 100 K, and relaxed it. r²SCAN at 500 eV (PAW, Γ point, dipole correction) then relaxed it for up to 12 steps, towards 0.12 eV/Å. Atoms tagged 0 stayed where the potentials put them, and those tagged 2 moved as one body. The undoped stacks' and crystalline oxides' values were calculated beforehand in the DFT code, with the same PAW files. A threshold shift is the vacuum step of a blank, which is the same stack with a layer of HfO₂, less this stack's.", "check_against_measurements": "This method missed its check: for six elements, differences between mean shifts were 0.32 V off, where 0.25 was allowed and predicting no change gives 0.44. That supports a large change's direction, and not its size. The other quantities are unchecked. No measured shift was compared for Bi.", "limits": "There is no silicon channel, gate metal or fixed charge, and the layer was put at the interface by hand. The potentials have no explicit long-range electrostatics. PET-MAD's energies favour large dipoles more than r²SCAN's do, so it probably exaggerates differences between layers. The slab's free faces can set its gap. The melt's height is fixed by an assumed volume for each oxide, which the added thickness mostly repeats.", "note": "This is one small glass. Its step scatters from glass to glass by 0.6 to 1.2 V, depending on the layer, so only the mean of many is a prediction. A state's shares are as the DFT code divides it among the atoms, and another division would give other shares.", "zero_of_the_shifts": "The blank only adds HfO₂ to HfO₂, which should shift nothing, yet its vacuum step lies 0.26 ± 0.05 V from that of the stack with no layer, for an unknown cause. So the zero of these shifts is unsure by about that much, and those from the blank were mostly more negative than the measured ones.", "threshold_shift_of_all_cells_V": {"mean": -0.705, "standard_error": 0.06, "cells": 126, "mean_from_the_stack_with_no_layer": -0.448}, "r2SCAN": {"vacuum_step_hafnia_less_silica_eV": -1.186, "slab_gap_eV": 3.495, "highest_filled_state_shares": {"O": 0.8, "Si": 0.01, "Hf": 0.02, "La": 0.01, "Bi": 0.17}, "lowest_empty_state_shares": {"O": 0.46, "Si": 0.02, "Hf": 0.04, "La": 0.02, "Bi": 0.46}, "threshold_shift_V": -0.454, "largest_force_left_eV_per_angstrom": 0.077, "dopants": {"Bi": {"effective_coordination_number": 3.7, "oxygen_bond_angstrom": 2.195, "share_of_its_oxygens_on_Si": 0.4, "share_of_its_oxygens_on_Hf": 0.65}, "La": {"effective_coordination_number": 5.48, "oxygen_bond_angstrom": 2.432, "share_of_its_oxygens_on_Si": 0.75, "share_of_its_oxygens_on_Hf": 0.33}}, "Si_O_Si_bridges": 41, "oxygens_on_one_Si": 14, "O_O_bonds": 0}, "HSE06_on_that_structure": {"vacuum_step_hafnia_less_silica_eV": -1.29, "slab_gap_eV": 4.302}, "structure_from_the_learned_potentials": {"cell_angstrom": [10.5, 10.5, 29.0], "elements": "O O Si O Si O Si O O O O Si O Si O O Si O O O O O O Si O O O O Si O O O Si Si Si O O Si O O Si O Si O O Si Si O O Si O Si Si O Si Si O O O O O O O O O O O Si O O Si Si O O Hf Hf O O O Hf Hf O O O O Hf Hf O Hf O Hf Hf O O O O O O O Hf Hf O O O O O O O O O Hf Hf O O O Hf Hf O O Hf O Hf O O O O Hf O Hf Hf O Hf Hf O O O O O Hf O Hf O O O O O O La O Bi O La O Bi Bi O O O Bi Bi Bi O O O", "tags": "00001100111011010101000000110000100001011011001110101111010001100100101011122122111212212221211121221111211112211212122221222111222112221212122111111111111111111111", "positions_angstrom": [[2.664, 7.051, 7.259], [5.564, 3.476, 7.73], [6.219, 0.589, 6.76], [2.446, 10.055, 8.67], [4.224, 4.107, 11.572], [8.243, 1.786, 10.381], [6.163, 3.412, 6.229], [1.375, 8.033, 5.226], [7.086, 10.112, 12.763], [6.563, 6.434, 9.689], [8.403, 5.858, 12.331], [8.824, 4.387, 7.048], [4.957, 5.61, 11.698], [5.576, 2.966, 14.138], [7.292, 1.156, 7.872], [0.196, 5.173, 11.012], [5.41, 6.345, 5.736], [4.051, 7.068, 9.652], [6.736, 7.254, 5.427], [0.741, 8.86, 10.107], [0.376, 8.959, 7.477], [8.032, 5.595, 7.727], [9.531, 3.603, 8.288], [0.558, 3.048, 8.31], [3.46, 4.846, 8.308], [6.916, 9.828, 6.025], [2.572, 0.708, 13.95], [9.642, 0.038, 9.052], [0.179, 8.973, 5.879], [4.008, 6.889, 5.042], [3.392, 2.081, 8.33], [5.607, 4.732, 5.412], [1.053, 3.826, 11.227], [7.649, 8.38, 6.218], [3.836, 6.4, 8.186], [9.908, 4.815, 5.907], [5.872, 1.86, 5.763], [0.684, 8.856, 11.722], [5.21, 6.528, 7.335], [10.43, 7.488, 12.141], [8.748, 5.021, 16.56], [7.77, 8.082, 7.828], [5.332, 6.831, 10.628], [9.074, 6.874, 9.888], [9.162, 8.438, 5.58], [3.307, 0.58, 7.708], [7.877, 6.782, 8.805], [2.238, 8.964, 12.229], [0.422, 2.9, 12.36], [0.934, 4.253, 5.801], [2.601, 4.255, 11.682], [4.21, 3.451, 8.594], [8.085, 0.636, 9.288], [4.826, 0.002, 11.5], [0.63, 9.782, 8.814], [6.229, 9.727, 11.41], [0.987, 2.714, 5.18], [4.61, 3.459, 10.157], [1.383, 4.032, 7.331], [1.86, 5.415, 5.168], [4.829, 0.07, 7.456], [1.153, 3.015, 9.801], [4.82, 1.872, 15.076], [2.594, 0.757, 6.253], [7.766, 3.491, 6.248], [7.666, 3.872, 16.931], [0.278, 0.039, 5.372], [2.464, 6.873, 5.639], [7.123, 9.966, 10.057], [0.528, 1.597, 7.561], [9.58, 6.318, 11.353], [1.073, 1.298, 6.032], [5.122, 8.735, 18.121], [4.707, 3.55, 20.057], [6.248, 3.875, 18.511], [2.533, 8.744, 23.537], [1.063, 8.746, 22.144], [2.337, 2.189, 18.514], [9.034, 8.755, 21.937], [2.535, 1.742, 23.537], [9.218, 8.941, 19.667], [0.166, 9.11, 18.224], [6.362, 5.818, 18.198], [1.387, 10.495, 23.958], [9.926, 7.076, 20.248], [2.534, 5.24, 23.535], [10.451, 3.493, 22.422], [2.586, 10.353, 19.679], [7.788, 5.245, 23.522], [3.832, 6.992, 23.907], [5.197, 6.994, 22.432], [3.78, 1.59, 19.738], [3.831, 10.493, 23.912], [9.547, 5.59, 17.859], [7.843, 10.495, 19.944], [1.26, 5.213, 19.341], [9.034, 1.744, 21.939], [2.367, 7.492, 19.669], [1.066, 5.242, 22.139], [5.195, 10.494, 22.434], [3.23, 5.586, 19.904], [5.374, 4.496, 14.671], [4.64, 3.587, 17.22], [2.529, 3.506, 15.576], [3.78, 8.748, 21.951], [9.81, 4.224, 15.604], [5.028, 6.8, 15.797], [1.889, 0.489, 16.607], [10.319, 3.279, 20.371], [6.309, 8.745, 22.138], [5.198, 3.493, 22.431], [3.413, 1.96, 16.574], [7.95, 3.902, 19.742], [6.312, 1.742, 22.145], [7.034, 1.9, 18.577], [10.453, 6.994, 22.42], [3.936, 8.731, 19.8], [9.084, 6.997, 23.89], [6.641, 10.492, 23.956], [7.786, 8.745, 23.523], [9.037, 5.246, 21.936], [6.499, 7.42, 17.08], [1.387, 3.494, 23.958], [9.083, 10.497, 23.9], [3.783, 1.741, 21.951], [5.116, 10.479, 20.278], [1.007, 0.462, 18.499], [2.055, 6.062, 15.633], [7.789, 1.743, 23.527], [10.449, 10.497, 22.424], [3.832, 3.489, 23.907], [6.419, 10.409, 18.465], [8.743, 1.885, 19.827], [6.312, 5.245, 22.137], [6.642, 3.497, 23.952], [1.39, 6.991, 23.953], [4.767, 6.936, 20.359], [9.082, 3.496, 23.893], [9.643, 5.072, 19.827], [3.783, 5.24, 21.951], [3.909, 5.205, 16.137], [1.065, 1.745, 22.142], [6.643, 6.996, 23.951], [9.787, 1.561, 18.096], [7.969, 6.253, 15.887], [6.89, 0.189, 16.427], [5.82, 8.081, 11.562], [8.93, 1.541, 12.522], [9.964, 1.076, 14.758], [1.225, 6.837, 17.877], [3.438, 5.838, 17.97], [6.74, 6.367, 13.845], [6.931, 8.341, 15.11], [2.815, 0.488, 11.876], [1.076, 4.567, 14.479], [4.792, 3.072, 12.671], [7.745, 8.621, 18.271], [10.322, 0.16, 20.281], [0.979, 10.136, 14.756], [8.462, 1.822, 16.222], [5.853, 10.031, 14.653], [7.124, 2.487, 13.995], [4.616, 1.011, 17.984], [10.482, 10.17, 12.359]]}, "structure_after_r2SCAN": {"cell_angstrom": [10.5, 10.5, 29.0], "elements": "O O Si O Si O Si O O O O Si O Si O O Si O O O O O O Si O O O O Si O O O Si Si Si O O Si O O Si O Si O O Si Si O O Si O Si Si O Si Si O O O O O O O O O O O Si O O Si Si O O Hf Hf O O O Hf Hf O O O O Hf Hf O Hf O Hf Hf O O O O O O O Hf Hf O O O O O O O O O Hf Hf O O O Hf Hf O O Hf O Hf O O O O Hf O Hf Hf O Hf Hf O O O O O Hf O Hf O O O O O O La O Bi O La O Bi Bi O O O Bi Bi Bi O O O", "tags": "00001100111011010101000000110000100001011011001110101111010001100100101011122122111212212221211121221111211112211212122221222111222112221212122111111111111111111111", "positions_angstrom": [[2.664, 7.051, 7.259], [5.564, 3.476, 7.73], [6.219, 0.589, 6.76], [2.446, 10.055, 8.67], [4.261, 4.195, 11.522], [8.282, 1.77, 10.355], [6.163, 3.412, 6.229], [1.375, 8.033, 5.226], [7.402, 10.078, 12.59], [6.586, 6.445, 9.673], [8.465, 5.94, 12.306], [8.824, 4.387, 7.048], [4.98, 5.687, 11.652], [5.688, 3.169, 14.052], [7.292, 1.156, 7.872], [0.213, 5.19, 10.927], [5.41, 6.345, 5.736], [4.069, 7.119, 9.624], [6.736, 7.254, 5.427], [0.771, 8.849, 10.105], [0.376, 8.959, 7.477], [8.032, 5.595, 7.727], [9.531, 3.603, 8.288], [0.558, 3.048, 8.31], [3.46, 4.846, 8.308], [6.916, 9.828, 6.025], [2.789, 0.7, 13.858], [9.678, 0.038, 9.051], [0.179, 8.973, 5.879], [4.008, 6.889, 5.042], [3.392, 2.081, 8.33], [5.607, 4.732, 5.412], [1.107, 3.876, 11.185], [7.649, 8.38, 6.218], [3.836, 6.4, 8.186], [9.908, 4.815, 5.907], [5.872, 1.86, 5.763], [0.848, 8.826, 11.717], [5.21, 6.528, 7.335], [10.56, 7.47, 12.126], [8.933, 5.428, 16.438], [7.77, 8.082, 7.828], [5.36, 6.889, 10.591], [9.109, 6.925, 9.866], [9.162, 8.438, 5.58], [3.307, 0.58, 7.708], [7.901, 6.789, 8.801], [2.423, 8.887, 12.137], [0.524, 2.974, 12.356], [0.934, 4.253, 5.801], [2.64, 4.372, 11.583], [4.21, 3.451, 8.594], [8.115, 0.635, 9.251], [5.033, 0.095, 11.664], [0.654, 9.769, 8.816], [6.374, 9.758, 11.362], [0.987, 2.714, 5.18], [4.645, 3.471, 10.144], [1.383, 4.032, 7.331], [1.86, 5.415, 5.168], [4.829, 0.07, 7.456], [1.17, 3.008, 9.791], [4.909, 2.173, 15.07], [2.594, 0.757, 6.253], [7.766, 3.491, 6.248], [7.858, 4.274, 16.812], [0.278, 0.039, 5.372], [2.464, 6.873, 5.639], [7.126, 9.958, 9.933], [0.528, 1.597, 7.561], [9.643, 6.36, 11.317], [1.073, 1.298, 6.032], [5.312, 9.162, 17.989], [4.913, 3.985, 19.948], [6.46, 4.28, 18.391], [2.738, 9.175, 23.415], [1.268, 9.178, 22.022], [2.517, 2.592, 18.439], [9.238, 9.186, 21.815], [2.74, 2.174, 23.415], [9.41, 9.342, 19.545], [0.349, 9.526, 18.11], [6.548, 6.221, 18.117], [1.592, 10.927, 23.836], [10.137, 7.496, 20.131], [2.739, 5.672, 23.413], [10.656, 3.925, 22.3], [2.79, 10.777, 19.595], [7.993, 5.677, 23.399], [4.037, 7.424, 23.785], [5.402, 7.426, 22.31], [3.991, 2.006, 19.632], [4.036, 10.925, 23.79], [9.742, 5.984, 17.739], [8.061, 10.912, 19.821], [1.481, 5.645, 19.217], [9.239, 2.176, 21.817], [2.589, 7.921, 19.487], [1.271, 5.674, 22.016], [5.4, 10.926, 22.312], [3.478, 6.006, 19.761], [5.635, 4.722, 14.544], [4.809, 3.966, 17.14], [2.69, 3.853, 15.449], [3.984, 9.18, 21.829], [10.011, 4.665, 15.473], [5.246, 7.074, 15.667], [2.064, 0.829, 16.532], [10.531, 3.698, 20.242], [6.514, 9.177, 22.016], [5.403, 3.925, 22.309], [3.543, 2.335, 16.527], [8.164, 4.326, 19.624], [6.516, 2.174, 22.023], [7.223, 2.316, 18.501], [10.658, 7.426, 22.298], [4.135, 9.164, 19.68], [9.289, 7.429, 23.768], [6.846, 10.924, 23.834], [7.991, 9.177, 23.401], [9.242, 5.678, 21.814], [6.663, 7.825, 16.984], [1.592, 3.926, 23.836], [9.288, 10.929, 23.778], [3.988, 2.173, 21.829], [5.33, 10.898, 20.168], [1.198, 0.856, 18.437], [2.266, 6.411, 15.476], [7.994, 2.175, 23.405], [10.654, 10.929, 22.302], [4.036, 3.921, 23.785], [6.639, 10.826, 18.354], [8.937, 2.319, 19.724], [6.516, 5.677, 22.015], [6.847, 3.929, 23.83], [1.595, 7.423, 23.831], [4.969, 7.371, 20.234], [9.287, 3.927, 23.77], [9.862, 5.495, 19.702], [3.988, 5.672, 21.829], [4.111, 5.518, 16.003], [1.27, 2.177, 22.02], [6.848, 7.428, 23.829], [9.984, 1.975, 17.986], [8.151, 6.666, 15.783], [7.231, 0.62, 16.368], [5.881, 8.139, 11.508], [9.124, 1.535, 12.428], [10.122, 1.168, 14.714], [1.46, 7.217, 17.726], [3.62, 6.235, 17.807], [6.854, 6.739, 13.77], [7.01, 8.744, 15.083], [2.957, 0.436, 11.814], [1.264, 4.953, 14.327], [4.798, 3.206, 12.662], [7.927, 8.99, 18.194], [10.522, 0.584, 20.17], [1.171, 10.272, 14.794], [8.759, 2.204, 16.122], [6.202, 10.549, 14.503], [7.147, 2.439, 13.842], [4.811, 1.407, 17.89], [10.716, 10.169, 12.379]]}, "run_times": ["melt and quench of 2 cells with the learned potential PET-MAD, 64 runs (164 atoms): 2,636 to 8,797 s each on 4 vCPUs (AMD EPYC, Intel Xeon).", "r²SCAN relaxation, 127 runs (164 atoms): 116 to 1,249 s each on 16 vCPUs (AMD EPYC, Intel Xeon).", "HSE06 single point, 4 runs (164 atoms): 659 to 1,110 s each on 16 vCPUs (Intel Xeon)."]}